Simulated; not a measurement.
{"material": "amorphous Al₀.₉La₀.₁O₁.₅ on monolayer MoS₂", "family": "amorphous insulators on monolayer channels", "design": {"channel": "MoS2", "host": "Al", "guest": "La", "share": 0.1, "nitrogen": 0}, "what": "one cell of amorphous Al₀.₉La₀.₁O₁.₅", "formula": "Al43La5O72", "method": "Quenched from the melt with the learned potential PET-MAD, which also gave the vibrations, and relaxed with its cell in r²SCAN (our DFT code). The gap with vibrations is from one snapshot, so its difference from the gap at rest is noisy. A gap is at Γ. It passes over one filled level for every 20 anions, and up to as many empty ones that are spread over fewer than ten atoms. Our DFT code is version 0.2.0, and VASP is version 6.6.1, in our patched build r10. PET-MAD gives forces in two ways, as the gradient of its energy and by a quicker direct prediction, which needn't agree with it. This cell was quenched with the gradient, and the glasses in the method's own check against measurements with the direct forces. The optical permittivity is from r²SCAN in VASP.", "check_against_measurements": {"summary": "This method failed its check, against 20 barriers for holes by photoemission on MoS₂ and WS₂ of one or more layers. A change of insulator was 1.31 eV off (root mean square), where 0.5 was allowed and predicting no change gives 1.28. The values were 1.0 eV off, and the worst, one each of TiO₂ and ZnO, 2.5 eV. Three changes of channel on silica were 0.95 eV off, against 0.57. Six conduction edges by internal photoemission were from 0.4 eV too low to 1.4 eV too high. These figures are from before hydrogen was tethered to the anions in the melt. The channel's gap, which the barrier for electrons subtracts, is unchecked, as are the density, the permittivity and the bonds.", "properties": {}}, "caveats": ["By our own rule, a cell is partly crystallised if its cations' strongest Bragg peak is over half a perfect crystal's. Glassy ones have 0.15 to 0.4 of it, and some lie between.", "The hybrid's gaps of these glasses can miss those of real films by about 2 eV either way. Silica's is 9.9 eV against a measured 8.9 (Afanas'ev and Stesmans, 2000)."], "quench_ps": 13.8, "partly_crystallised": false, "density_g_cm3": 3.242, "optical_permittivity_zz": 2.732, "gap_ev": {"r2scan": 4.402, "hse06": 5.487, "dielectric_dependent_pbe0": 7.38, "dielectric_dependent_pbe0_with_vibrations": 7.201}, "cations": {"Al": {"anions_around": 4.163, "median_bond_angstrom": 1.776}, "La": {"anions_around": 7.2, "median_bond_angstrom": 2.553}}, "largest_force_left_ev_angstrom": 0.051, "structure_from_learned_potential": {"lattice_angstrom": [[11.527, 0.0, 0.0], [0.0, 11.527, 0.0], [0.0, 0.0, 11.527]], "sites_fractional": [["Al", 0.0367, 0.4667, 0.5466], ["O", 0.4554, 0.5047, 0.9166], ["Al", 0.6345, 0.6334, 0.1029], ["O", 0.1686, 0.2695, 0.1323], ["O", 0.5401, 0.5551, 0.214], ["O", 0.7114, 0.8735, 0.8288], ["O", 0.1729, 0.0988, 0.9488], ["Al", 0.6983, 0.1169, 0.2737], ["O", 0.3386, 0.3262, 0.689], ["Al", 0.4346, 0.9916, 0.8484], ["O", 0.5203, 0.9678, 0.7161], ["La", 0.1866, 0.1768, 0.6429], ["O", 0.9188, 0.3907, 0.6179], ["O", 0.39, 0.7798, 0.5555], ["Al", 0.1964, 0.862, 0.2318], ["O", 0.8609, 0.6561, 0.8291], ["O", 0.76, 0.7058, 0.0309], ["O", 0.6127, 0.3288, 0.2904], ["O", 0.7213, 0.9414, 0.0748], ["O", 0.1769, 0.1267, 0.4244], ["O", 0.7366, 0.1818, 0.4223], ["O", 0.0472, 0.6298, 0.0475], ["O", 0.3225, 0.3067, 0.932], ["O", 0.1021, 0.0105, 0.7311], ["O", 0.3586, 0.2117, 0.3089], ["Al", 0.9903, 0.9521, 0.0516], ["Al", 0.7068, 0.332, 0.4023], ["O", 0.0423, 0.5925, 0.6399], ["Al", 0.9225, 0.5043, 0.2935], ["Al", 0.1636, 0.6031, 0.7404], ["Al", 0.0546, 0.871, 0.763], ["La", 0.8833, 0.5004, 0.9884], ["Al", 0.2544, 0.9896, 0.0411], ["O", 0.9416, 0.0899, 0.0009], ["O", 0.6088, 0.6121, 0.4459], ["O", 0.8167, 0.3091, 0.9429], ["Al", 0.6538, 0.9002, 0.6845], ["Al", 0.5544, 0.6662, 0.3128], ["O", 1.0, 0.2103, 0.3149], ["O", 0.9884, 0.171, 0.5579], ["O", 0.9608, 0.4106, 0.1733], ["Al", 0.8081, 0.9348, 0.4395], ["Al", 0.3282, 0.0956, 0.4049], ["O", 0.2186, 0.8672, 0.3864], ["Al", 0.3758, 0.4222, 0.0202], ["O", 0.5696, 0.1797, 0.5954], ["O", 0.8333, 0.3892, 0.345], ["O", 0.6896, 0.4857, 0.078], ["Al", 0.4639, 0.0944, 0.6456], ["O", 0.0145, 0.212, 0.7913], ["Al", 0.5786, 0.4879, 0.81], ["O", 0.4424, 0.7604, 0.3195], ["O", 0.0191, 0.5281, 0.4089], ["O", 0.1639, 0.7604, 0.7675], ["Al", 0.4652, 0.6995, 0.6558], ["Al", 0.1824, 0.5788, 0.9962], ["Al", 0.5406, 0.4913, 0.5239], ["Al", 0.7126, 0.6952, 0.5247], ["Al", 0.9936, 0.7088, 0.1606], ["Al", 0.3693, 0.8439, 0.4228], ["O", 0.5244, 0.9752, 0.9628], ["O", 0.7271, 0.434, 0.7755], ["Al", 0.8992, 0.2877, 0.2406], ["Al", 0.4588, 0.6608, 0.9269], ["Al", 0.0245, 0.109, 0.4239], ["O", 0.4263, 0.7484, 0.797], ["O", 0.5219, 0.7221, 0.0478], ["O", 0.9607, 0.8081, 0.6605], ["O", 0.3467, 0.0883, 0.5571], ["O", 0.8055, 0.5999, 0.6024], ["O", 0.0144, 0.9145, 0.9044], ["O", 0.4063, 0.4488, 0.4803], ["O", 0.7969, 0.1943, 0.1714], ["O", 0.7333, 0.986, 0.5766], ["O", 0.7782, 0.2159, 0.6914], ["O", 0.5582, 0.3233, 0.8273], ["O", 0.101, 0.7462, 0.2561], ["O", 0.9594, 0.9682, 0.4261], ["La", 0.5081, 0.9078, 0.175], ["Al", 0.7781, 0.4515, 0.6353], ["O", 0.2627, 0.4899, 0.0883], ["Al", 0.0445, 0.0799, 0.8668], ["Al", 0.4119, 0.2803, 0.8107], ["Al", 0.3062, 0.441, 0.5944], ["O", 0.8838, 0.6332, 0.2309], ["O", 0.4685, 0.3375, 0.1128], ["La", 0.1865, 0.3291, 0.2997], ["Al", 0.4426, 0.1963, 0.1826], ["O", 0.3053, 0.9272, 0.9001], ["O", 0.2946, 0.6799, 0.9559], ["O", 0.2876, 0.5752, 0.6625], ["O", 0.8127, 0.7837, 0.4563], ["O", 0.9217, 0.8438, 0.1349], ["O", 0.416, 0.9793, 0.3651], ["O", 0.6154, 0.632, 0.8601], ["O", 0.1217, 0.9596, 0.1295], ["O", 0.711, 0.1264, 0.9106], ["Al", 0.2412, 0.2122, 0.0194], ["Al", 0.2872, 0.7865, 0.8511], ["O", 0.6628, 0.7425, 0.2264], ["O", 0.5276, 0.5489, 0.6667], ["Al", 0.7103, 0.2749, 0.8295], ["O", 0.1274, 0.5263, 0.8629], ["Al", 0.5874, 0.417, 0.1738], ["O", 0.6211, 0.7645, 0.6264], ["Al", 0.7084, 0.1406, 0.5715], ["Al", 0.7341, 0.7243, 0.8797], ["Al", 0.9154, 0.6672, 0.6912], ["Al", 0.7714, 0.8179, 0.1443], ["O", 0.3995, 0.1288, 0.7863], ["O", 0.7352, 0.9745, 0.3134], ["O", 0.3143, 0.8814, 0.1379], ["O", 0.3478, 0.1143, 0.0832], ["O", 0.672, 0.4055, 0.5316], ["Al", 0.8174, 0.1753, 0.0156], ["La", 0.0438, 0.7734, 0.4519], ["O", 0.1651, 0.3866, 0.5476], ["Al", 0.6714, 0.9814, 0.9401], ["Al", 0.928, 0.2431, 0.6733], ["O", 0.5655, 0.1111, 0.2025]]}, "structure_after_r2scan": {"lattice_angstrom": [[11.606, 0.04, 0.185], [0.04, 11.532, 0.375], [0.185, 0.375, 11.521]], "sites_fractional": [["Al", 0.0384, 0.4742, 0.5448], ["O", 0.4562, 0.5029, 0.9171], ["Al", 0.6322, 0.614, 0.1125], ["O", 0.1426, 0.2636, 0.1058], ["O", 0.5478, 0.5299, 0.242], ["O", 0.7125, 0.8728, 0.8361], ["O", 0.1763, 0.0927, 0.9351], ["Al", 0.6742, 0.1398, 0.2558], ["O", 0.3428, 0.3282, 0.683], ["Al", 0.4392, 0.9895, 0.8464], ["O", 0.5214, 0.9691, 0.713], ["La", 0.192, 0.1825, 0.6323], ["O", 0.9193, 0.3974, 0.6192], ["O", 0.3985, 0.7851, 0.5584], ["Al", 0.2015, 0.8523, 0.2294], ["O", 0.8607, 0.6551, 0.8286], ["O", 0.7598, 0.6853, 0.0321], ["O", 0.623, 0.2862, 0.2991], ["O", 0.7159, 0.9136, 0.0823], ["O", 0.1726, 0.1184, 0.4273], ["O", 0.7771, 0.197, 0.46], ["O", 0.0516, 0.6258, 0.0548], ["O", 0.3268, 0.3053, 0.9284], ["O", 0.1065, 0.0111, 0.7226], ["O", 0.3454, 0.2088, 0.2912], ["Al", 0.9946, 0.9477, 0.046], ["Al", 0.7074, 0.3237, 0.4179], ["O", 0.0416, 0.594, 0.6406], ["Al", 0.91, 0.5121, 0.2953], ["Al", 0.159, 0.6027, 0.7413], ["Al", 0.0574, 0.8712, 0.7582], ["La", 0.8929, 0.4981, 0.984], ["Al", 0.2565, 0.9829, 0.0331], ["O", 0.9459, 0.0864, 0.9963], ["O", 0.6106, 0.6258, 0.4567], ["O", 0.8235, 0.3119, 0.939], ["Al", 0.6562, 0.9023, 0.6929], ["Al", 0.5472, 0.6529, 0.321], ["O", 0.9986, 0.2277, 0.3161], ["O", 0.9972, 0.1822, 0.5617], ["O", 0.9596, 0.4237, 0.1771], ["Al", 0.797, 0.9632, 0.4427], ["Al", 0.3221, 0.0935, 0.3983], ["O", 0.2149, 0.8564, 0.3848], ["Al", 0.3776, 0.413, 0.0173], ["O", 0.58, 0.189, 0.5999], ["O", 0.8123, 0.3991, 0.3327], ["O", 0.6858, 0.4691, 0.0875], ["Al", 0.4689, 0.1012, 0.6388], ["O", 0.0244, 0.2148, 0.7868], ["Al", 0.5809, 0.4899, 0.8134], ["O", 0.4363, 0.7498, 0.3225], ["O", 0.0015, 0.5334, 0.4086], ["O", 0.1654, 0.7587, 0.7691], ["Al", 0.4779, 0.7088, 0.6593], ["Al", 0.1819, 0.5722, 0.998], ["Al", 0.545, 0.5005, 0.5354], ["Al", 0.7133, 0.7099, 0.523], ["Al", 0.0002, 0.7084, 0.1615], ["Al", 0.3653, 0.838, 0.4215], ["O", 0.5269, 0.971, 0.9607], ["O", 0.7266, 0.438, 0.7736], ["Al", 0.8903, 0.2965, 0.2422], ["Al", 0.4615, 0.6564, 0.9307], ["Al", 0.0202, 0.1223, 0.4285], ["O", 0.4294, 0.7473, 0.7988], ["O", 0.5177, 0.6991, 0.0573], ["O", 0.9655, 0.8115, 0.658], ["O", 0.3589, 0.1012, 0.545], ["O", 0.8092, 0.6113, 0.5984], ["O", 0.0162, 0.913, 0.8994], ["O", 0.4165, 0.4659, 0.4828], ["O", 0.7998, 0.2011, 0.1678], ["O", 0.7399, 0.9926, 0.5922], ["O", 0.7851, 0.2164, 0.7092], ["O", 0.5594, 0.3225, 0.8307], ["O", 0.1014, 0.7406, 0.2579], ["O", 0.9491, 0.987, 0.4236], ["La", 0.5133, 0.8976, 0.1753], ["Al", 0.7802, 0.4599, 0.6319], ["O", 0.2599, 0.4729, 0.0893], ["Al", 0.0495, 0.0766, 0.8571], ["Al", 0.4161, 0.2793, 0.8044], ["Al", 0.3063, 0.4485, 0.5897], ["O", 0.8754, 0.6475, 0.2309], ["O", 0.4677, 0.3329, 0.1168], ["La", 0.1755, 0.3357, 0.2632], ["Al", 0.4291, 0.1843, 0.1663], ["O", 0.3093, 0.9212, 0.8961], ["O", 0.2942, 0.6728, 0.9582], ["O", 0.2817, 0.5713, 0.6657], ["O", 0.8051, 0.8085, 0.4501], ["O", 0.9221, 0.8379, 0.1273], ["O", 0.4051, 0.9758, 0.3553], ["O", 0.6167, 0.6317, 0.8619], ["O", 0.1243, 0.9477, 0.1216], ["O", 0.7157, 0.1256, 0.926], ["Al", 0.2303, 0.2079, 0.0041], ["Al", 0.2883, 0.7828, 0.8488], ["O", 0.6566, 0.7248, 0.2282], ["O", 0.5288, 0.5551, 0.674], ["Al", 0.7128, 0.2785, 0.8362], ["O", 0.1182, 0.5264, 0.8708], ["Al", 0.5858, 0.396, 0.1873], ["O", 0.6274, 0.771, 0.6332], ["Al", 0.7202, 0.1468, 0.5936], ["Al", 0.7335, 0.7199, 0.8831], ["Al", 0.9156, 0.6701, 0.6888], ["Al", 0.7788, 0.7842, 0.1456], ["O", 0.4039, 0.1292, 0.7818], ["O", 0.7072, 0.013, 0.3344], ["O", 0.3196, 0.8762, 0.1343], ["O", 0.3359, 0.1117, 0.0741], ["O", 0.6748, 0.4148, 0.5336], ["Al", 0.8268, 0.1761, 0.0154], ["La", 0.0267, 0.7921, 0.4457], ["O", 0.1686, 0.3979, 0.5414], ["Al", 0.6755, 0.9774, 0.95], ["Al", 0.9321, 0.2485, 0.6753], ["O", 0.5578, 0.1087, 0.1725]]}, "run_times": ["r²SCAN and HSE06 on the channel in our DFT code, 2 runs (3 to 12 atoms): 8 to 30 s each on 16 vCPUs (AMD EPYC, Intel Xeon).", "melt and quench of the film with PET-MAD, 16 runs (142 atoms): 2,081 to 4,354 s each on 4 vCPUs (AMD EPYC).", "relaxation of the sheet on the film with PET-MAD and D3, 16 runs (178 atoms): 449 to 817 s each on 4 vCPUs (AMD EPYC).", "r²SCAN+rVV10 relaxation of the stack in our DFT code, 16 runs (178 atoms): 58 to 168 s each on 16 vCPUs (AMD EPYC, Intel Xeon).", "melt, quench and vibrations of the glass with PET-MAD, on its energy's gradient, 6 runs (120 atoms): 4,517 to 4,738 s each on 4 vCPUs (AMD EPYC).", "r²SCAN relaxation of the glass in our DFT code, 6 runs (120 atoms): 116 to 325 s each on 16 vCPUs (AMD EPYC, Intel Xeon).", "levels of the glass in our DFT code, once with HSE06 and twice with dielectric-dependent PBE0, 6 runs (120 atoms): 191 to 395 s each on 16 vCPUs (AMD EPYC, Intel Xeon)."]}